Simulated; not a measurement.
{"formula": "Tb4Bi3", "space_group": "I-43d", "property": "surface energy and work function", "of": {"face": "(1 0 0)", "terminations": ["half a plane of Bi, with 2 Tb at 0.49 Å beneath it as cut", "half a plane of Bi, with 2 Tb at 0.48 Å beneath it as cut"]}, "method": {"name": "r²SCAN+rVV10 on a slab", "program": "our DFT code", "known_error": "In our r²SCAN tests on four faces of Fe and Ni, work functions were 0.25 to 1.0 eV too low, and Fe's mean surface energy matched measurement; other magnets' are untested."}, "notes": ["The slab was started in the crystal's magnetic order, and no other was tried at the face.", "The surface stress is rough: in our test on one face of a metal, it went from 0.8 to 1.9 N/m with the mesh and the thickness.", "The moments are sizes, for each element's outermost atoms, however deep those lie. Each is within a sphere whose radius is about 0.4 of its atom's shortest bond, so a change in that bond at the face changes the value by that alone.", "The cut leaves half of one plane on each side, and a face that ends in a whole plane can have very different values.", "The cut breaks 18.3 Tb–Bi (3.14 to 3.34 Å) and 4.6 Tb–Tb (3.58 Å) bonds per nm², for the two new faces together.", "The slab's two sides differ, so its energy and stress are their means, and any pair of numbers is in the order of the terminations.", "The slab is bare and stoichiometric. A learned potential (PET-OMat) chose its cut and starting positions, from which r²SCAN+rVV10 relaxed it, with its middle held. A reconstruction may have been missed, and no other thickness was tried.", "The values leave out spin–orbit coupling.", "The remaining notes are on the crystal's structure and ground state.", "Tb is calculated as trivalent, with its 4f electrons held in the core, so their moment and levels are left out. Its PAW file is pslibrary's, regenerated with an added f projector that was set by agreement with VASP.", "The ground state's values with spin–orbit coupling are our DFT code's without it, plus the changes that VASP finds in r²SCAN, since our DFT code can't add it with our PAW files that hold 4f electrons in the core."], "caution": "The crystal's structure or ground state is in some doubt; see the notes after the results.", "values": {"mean_surface_energy_J_per_m2": 1.02, "work_function_eV": [3.46, 3.46], "mean_tensile_surface_stress_averaged_over_directions_N_per_m": 0.7, "outer_atoms_move_out_from_slab_middle_A": [{"Bi": -0.02}, {"Bi": -0.03}], "moment_within_spheres_of_topmost_atoms_μB": [{"Tb": 0.28}, {"Tb": 0.26}], "their_moment_within_spheres_in_the_crystal_μB": [{"Tb": 0.31}, {"Tb": 0.31}]}, "structure": {"cell": {"a": 9.352}, "sites": [["Tb", "16c", 0.0731, 0.0731, 0.0731], ["Bi", "12a", 0.375, 0, 0.25]], "relaxed_in": "r²SCAN+rVV10", "starting_structure": "a calculated one from the Materials Project", "slab": {"atoms": 84, "thickness_A": 14.0, "surface_cell": {"a": 9.35, "b": 18.7, "gamma": 90.0}}}, "ground_state": {"method": "r²SCAN+rVV10", "program": "our DFT code", "energy_above_hull_meV_per_atom": 43, "magnetic_order_without_4f_moments": "ferromagnetic"}, "notes_on_the_results": {"notes": ["Another cut of this face gives 1.02 J/m², as the mean of its two sides.", "Another cut of this face gives 1.05 J/m².", "The remaining notes are on the crystal's structure and ground state.", "DFT often gives a metal weak moments, outside its 4f shells, that the real one lacks, so this one's may not be real. In the real crystal, ordered 4f spins can induce such weak moments, and set their order."]}, "run_times": {"this_property": ["The learned potential PET-OMat, first guess at the structure, which DFT may not use (14 atoms): 11 s on 4 vCPUs (AMD EPYC).", "The learned potential PET-OMat, screening and relaxations of candidate slabs, 5 runs: from 50 s (at most 96 atoms, 1 face) to 2.2 min (at most 96 atoms, 7 faces) on 16 vCPUs (AMD EPYC), summing to 6.6 min.", "Our DFT code, r²SCAN+rVV10 relaxation in a fixed cell, 6 runs (spin-polarised, cell with vacuum, 5 steps): from 3.2 min (42 atoms, 16 k-points) to 12 min (56 atoms, 15 k-points) on 16 vCPUs (AMD EPYC), summing to 38 min.", "Our DFT code, r²SCAN+rVV10 relaxation in a fixed cell, 2 runs (84 atoms, spin-polarised, cell with vacuum): 22 min (9 k-points, 5 steps) and 26 min (8 k-points, 8 steps) on 32 vCPUs.", "Our DFT code, r²SCAN+rVV10 single point, 11 runs (spin-polarised): from 3.1 min (14 atoms, 490 k-points) to 27 min (56 atoms, 28 k-points, cell with vacuum) on 16 vCPUs (AMD EPYC), summing to 1.8 h.", "Our DFT code, r²SCAN+rVV10 single point, 3 runs (spin-polarised): from 6.3 min (28 atoms, 340 k-points) to 42 min (84 atoms, 20 k-points, cell with vacuum) on 32 vCPUs, summing to 66 min.", "Together these used 102 vCPU-hours.", "These runs were for 8 cuts of its faces together."]}}